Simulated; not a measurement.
{"material": "amorphous Zn₅₅In₃₇Sn₈ oxide", "nominal_atomic_percent": {"In": 16.34, "O": 55.85, "Sn": 3.53, "Zn": 24.28}, "how_its_cells_were_made": "The learned potential PET-MAD-S 1.6 cooled 6 melts of about 98 atoms (starting temperature 2700 to 3200 K) at 63 to 180 K/ps, with its pressure corrected to DFT's, to 45% of their starting temperature, and then to 300 K in a few ps. VASP, in r²SCAN+rVV10 without spin, then relaxed each glass's atoms and volume at 0 K. Springs kept the hot anions from pairing. So fast a quench leaves more disorder than a real glass has, and the composition may really crystallise or unmix.", "cell": "Number 2 of 6. One cell's values scatter about the glass's.", "atoms_in_the_cell": {"In": 16, "O": 54, "Sn": 3, "Zn": 24}, "structure": {"method": "A learned potential's quench, last relaxed in r²SCAN+rVV10 by our DFT code.", "cubic_cell_side_angstrom": 10.74, "positions_angstrom": {"In": [[3.69, 0.51, 2.86], [8.35, 10.45, 0.45], [9.57, 7.96, 2.8], [0.78, 5.69, 4.05], [2.63, 6.0, 6.9], [5.25, 9.56, 10.33], [7.87, 7.4, 10.11], [2.64, 8.24, 2.14], [7.8, 1.42, 8.42], [9.8, 2.93, 5.93], [2.57, 3.71, 9.25], [7.74, 5.26, 4.49], [9.46, 6.68, 6.65], [2.45, 3.06, 5.52], [5.39, 4.59, 10.19], [7.18, 0.19, 3.72]], "O": [[3.83, 8.13, 0.29], [2.57, 9.23, 6.16], [3.98, 9.3, 3.44], [10.06, 8.67, 6.43], [7.36, 7.37, 6.45], [9.29, 2.83, 8.02], [3.43, 4.02, 7.2], [8.7, 1.47, 4.74], [1.02, 4.8, 2.18], [9.17, 9.01, 9.81], [1.22, 7.15, 0.8], [3.69, 10.54, 9.09], [5.72, 4.27, 4.79], [4.42, 2.67, 9.64], [6.29, 8.39, 8.81], [8.46, 10.6, 7.23], [4.46, 0.48, 0.91], [9.49, 4.15, 0.06], [9.43, 6.48, 4.26], [10.66, 1.82, 2.07], [6.0, 9.86, 5.57], [1.47, 2.11, 10.07], [6.09, 3.46, 1.11], [7.99, 3.9, 2.95], [2.82, 5.08, 4.76], [6.79, 8.81, 0.89], [0.98, 7.81, 3.45], [8.7, 4.7, 6.21], [1.25, 8.34, 9.32], [3.46, 5.14, 10.57], [1.52, 5.46, 8.78], [5.51, 1.41, 3.8], [4.49, 6.98, 5.86], [5.97, 5.1, 8.25], [9.08, 6.7, 1.19], [6.08, 2.0, 7.22], [6.6, 6.03, 0.36], [0.83, 6.5, 6.05], [7.7, 1.05, 1.93], [0.47, 3.64, 4.59], [2.72, 2.15, 3.6], [4.02, 6.59, 2.48], [9.05, 6.34, 8.7], [3.5, 7.45, 8.27], [0.89, 2.24, 6.79], [9.45, 1.05, 9.92], [6.66, 0.48, 9.91], [8.35, 9.28, 4.01], [2.04, 10.35, 1.62], [0.91, 10.57, 7.9], [3.47, 1.25, 6.35], [10.0, 9.61, 1.61], [0.49, 10.52, 4.61], [6.43, 6.7, 3.59]], "Sn": [[2.47, 9.29, 8.13], [4.58, 5.86, 4.2], [2.53, 6.82, 10.03]], "Zn": [[5.49, 3.86, 6.88], [9.45, 10.37, 5.46], [10.67, 5.58, 0.86], [9.2, 4.51, 8.88], [9.02, 2.26, 2.91], [5.29, 1.0, 5.72], [0.91, 8.52, 5.28], [1.6, 0.46, 6.06], [10.33, 2.4, 0.26], [2.66, 0.69, 0.03], [7.97, 4.84, 1.21], [0.09, 8.63, 0.11], [7.13, 9.22, 7.26], [6.97, 8.15, 4.76], [4.26, 8.89, 5.29], [5.72, 6.89, 7.6], [0.22, 1.56, 8.56], [9.98, 9.53, 8.17], [4.32, 1.47, 8.15], [5.68, 7.29, 1.64], [0.46, 0.04, 2.69], [1.25, 3.05, 2.77], [6.13, 3.09, 3.02], [5.77, 1.77, 0.36]]}}, "density": {"method": "The volume that VASP's r²SCAN+rVV10 gave after the learned potential's quench.", "known_error": "It was 4% from the measured density (root mean square) in 45 oxide glasses and dense films.", "g_per_cm3": 6.2}, "thermal_conductivity": {"method": "Calculated by the harmonic theory of Allen and Feldman, in r²SCAN+rVV10 without spin, by our plane-wave PAW DFT code. That relaxed the cell's atoms again at its volume, to 0.003 eV/Å, and found its force constants by perturbation theory, at 500 eV and Γ. They were interpolated to 4×4×4 wavevectors, with the long-ranged forces of the Born charges. A mode's diffusivity sums its couplings to the others by the heat flux, and we gave that sum's delta function a Gaussian's standard deviation of 0.97 meV, which is four spacings of the lower half of the modes. The modes have Bose–Einstein statistics, and the structure is frozen at every temperature. Anharmonicity, the long free paths of sound waves, any electrons' heat and a film's interfaces are left out.", "known_error": "It usually reads low, and it failed its check on films. For about 55 bulk oxide glasses at room temperature, it gave a median 0.8 of the measured value, and 0.65 to 1.1 for eight in ten. About a quarter of those were measured as diffusivities, which we multiplied by our own heat capacities. For 19 oxide and nitride films the median was 0.8 too, but that range was 0.5 to 1.6, and it predicted the changes between one laboratory's films no better than assuming none. In–Zn and In–Ga–Zn oxides read 0.45 to 0.75, and no oxide of Hf or Zr could be checked. Other temperatures are nearly unchecked, and the cold values can be much lower still, as Si₃N₄'s was at 100 K.", "cautions": ["Some of these results are doubtful; see the notes after them."], "at_300_k_w_per_m_k": 0.782, "along_x_y_and_z_at_300_k_w_per_m_k": [0.723, 0.882, 0.74], "by_temperature_w_per_m_k": {"100 K": 0.451, "150 K": 0.587, "200 K": 0.678, "250 K": 0.74, "300 K": 0.782, "400 K": 0.832, "500 K": 0.858, "600 K": 0.874}, "notes_on_the_results": {"cautions": ["In this cell, the Bragg reflections are near or over our limit for a glass, so there may be some crystalline order."]}}, "dielectric_response": {"method": "Perturbation theory in r²SCAN+rVV10 by our DFT code, on a shifted 2×2×2 mesh, with the ions' part from the harmonic modes at Γ. One soft mode can dominate that part in a cell.", "known_error": "These weren't themselves checked against measurements. In 356 oxide cells both constants were a median 2% above those of a method in VASP, whose static constant erred by about 25% against measured oxides. That one was 1.6 to 1.8 times too high for five of nine films with much La or Zr, and only 0.4 to 0.6 of the four highest measured constants, those of Nb₂O₅, SrTa₂O₆, LaLuO₃ and a bismuth borate.", "electronic_dielectric_constant": 4.42, "static_dielectric_constant": 13.3, "mean_born_charges_e": {"In": 3.2, "O": -2.1, "Sn": 3.73, "Zn": 2.13}}, "notes_on_the_results": {"remarks": ["1 of the 6 melts showed Bragg peaks at first, and ended amorphous only when cooled again, faster."]}, "run_times": ["r²SCAN+rVV10 relaxation, perturbation theory with a field and Allen–Feldman sums in our DFT code (97 atoms): 626 s on 16 vCPUs (AMD EPYC)."]}